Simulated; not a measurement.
{"formula": "Na3Fe2Cl8", "space_group": "C2/m", "property": "magnetic ground state among collinear orders", "method": {"name": "r²SCAN+U+rVV10 (U = 2.5 eV on Fe)", "program": "dft", "known_error": "On oxides and halides with a U in our tests, it told rightly whether a magnet has a net moment or is an antiferromagnet in 158 of 184, missed measured ordered moments by 0.3 μB on average, and gave an order to 10 of 11 that really have none. Its competing phases and elements may have used any of our builds. Put on one zero, their energies agreed within 0.13 meV per atom in nine of ten, but about one magnetic run in fifty ended in another state."}, "notes": ["The moments are spins alone, and a site's is that within a sphere whose radius is about 0.4 of its atom's shortest bond.", "A label such as Cl1 counts that element's sites, in the structure's order."], "caution": "Some of these results are doubtful; see the notes after them.", "values": {"magnetic_order": "ferromagnetic", "kind_of_order_is_decided_in_this_method": false, "net_moment_μB_per_formula_unit": 9.0, "magnetisation_T": 0.33, "site_moments_μB": {"Fe": 3.74, "Cl1": 0.07, "Cl2": 0.09, "Cl3": 0.1}, "spin_polarisation_at_fermi_level_percent": -100, "whole_band_gap_of_the_insulating_spin_eV": 5.36, "list_of_orders": [{"order": "parallel spins", "energy_meV_per_magnetic_atom": 0}, {"order": "spins opposed in none of the Fe–Fe pairs at 4.44 Å, half at 4.85 Å, half at 6.11 Å and none at 6.77 Å", "energy_meV_per_magnetic_atom": 3.1}, {"order": "spins opposed in none of the Fe–Fe pairs at 4.44 Å, none at 4.85 Å, all at 6.11 Å and all at 6.77 Å", "energy_meV_per_magnetic_atom": 3.1}, {"order": "spins opposed in none of the Fe–Fe pairs at 4.44 Å, half at 4.85 Å, half at 6.11 Å and all at 6.77 Å", "energy_meV_per_magnetic_atom": 3.3}, {"order": "spins opposed in all of the Fe–Fe pairs at 4.44 Å, none at 4.85 Å, none at 6.11 Å and none at 6.77 Å", "energy_meV_per_magnetic_atom": 6.6}]}, "structure": {"cell": {"a": 12.895, "b": 7.86, "c": 6.77, "beta": 111.23}, "sites": [["Na", "2a", 0, 0, 0], ["Na", "4h", 0, 0.2671, 0.5], ["Fe", "4i", 0.3151, 0, 0.8701], ["Cl", "4i", 0.1234, 0, 0.7397], ["Cl", "4i", 0.3632, 0, 0.2256], ["Cl", "8j", 0.1272, 0.2635, 0.2482]], "relaxed_in": "r²SCAN+U+rVV10 (U = 2.5 eV on Fe)", "starting_structure": "a calculated one from the Alexandria database"}, "ground_state": {"method": "r²SCAN+U+rVV10", "program": "dft", "energy_above_hull_meV_per_atom": 54}, "notes_on_the_results": {"notes": ["By their coarse meshes of k-points, the list's energies can be several meV off.", "The polarisation is averaged over about 0.1 eV, and is negative since it favours the minority spin.", "The magnetic order is undecided, since the lowest states are too close to rank with confidence. One of them has opposed spins and no net moment, and the values are for another.", "This is the lowest state found from 13 collinear starts. The list's distances and energies, per Fe, are from rougher runs with fewer k-points, on the structure relaxed from parallel spins. With the full k-points, and relaxed only where that promised a gain, the best other state lies 3.1 meV per Fe higher. The list leaves out further states, from +3.9 up.", "The electrons with a U may settle in several states, and this is the lowest that a search found in this cell.", "It is a half-metal, with its gap in the majority spin.", "The crystal comes out as a metal with its U, which suits insulators: a U favours moments, and an order of charges or orbitals that would open a gap can be missed."]}}